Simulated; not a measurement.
{"series": "Wet etching by HF, with 4 further water molecules: Si–CH₃, with OH or F on the centre", "what_changes": "the number of F groups on the centre", "about": "These values are gathered from the members' own records, and the series may have further members that aren't given here. A pair of members is compared in the methods that have both. The methods disagree on it if two put it in opposite orders, each by more than any stated margin, and it's otherwise too close to tell if one is within that margin. Signs are counted likewise. A percentage is null where the mean size is within the margin. Agreement between methods doesn't show that they're right.", "quantities": [{"quantity": "the free-energy barrier at 25 °C, in kJ/mol, as the largest rise from the separate reactants, their complex or an intermediate", "methods_and_checks": ["Each cluster is a free molecule, whose name gives the bond that breaks after a dash, or as atoms 1 and 2 of its SMILES, and one step's rate isn't a film's etch rate. The functionals' values are def2-TZVPD single points by PySCF 2.15.1, in SMD water unless another continuum is named, on B3LYP-D4's structures, which a learned potential proposed, and with B3LYP-D4's vibrations. Any CCSD(T) is Psi4 1.11's DLPNO, with MP2's correction to the basis limit and ωB97M-V's solvation. The separate reactants are the cluster alone, and the etchant with its waters, each at 1 mol/L but for water, which is pure. Every method's barrier is along the path whose top is the lowest found by ωB97M-V, though it may start from a minimum beside that path, and every method's highest free energy is on that same path, which needn't be the lowest by the other methods. These calculations missed their check against measurements. ωB97M-V's barriers are 13 kJ/mol (17%) off on average for molecules in water, and order 49 of 53 clearly different pairs rightly, but its differences are about as far off as the measured ones are large. Against films' etch rates it's 27 kJ/mol (30%) off for Si, Ge and their compounds, and 44 (54%) too low for metals' oxides. It orders only 24 of 35 clear pairs of films rightly, and wrongly makes nitride faster than silica in dilute HF, and Ge slower than Si in H₂O₂."], "members": [{"member": "Si(OH)₃–CH₃", "note": "Associative.", "ωB97M-V": 167.6, "PBE0-D3(BJ)": 167.0, "r²SCAN-D4": 150.8, "LC-ωPBE-D3(BJ)": 171.8, "CCSD(T)": 176.9, "ωB97M-V in C-PCM": 172.3}, {"member": "SiF₃–CH₃", "note": "Associative.", "ωB97M-V": 140.5, "PBE0-D3(BJ)": 141.3, "r²SCAN-D4": 124.6, "LC-ωPBE-D3(BJ)": 142.6, "CCSD(T)": 149.1, "ωB97M-V in C-PCM": 150.5}], "agreement": {"margin": 4.0, "all methods": {"on_each_member's_sign": {"agree": 2, "disagree": 0}, "on_each_pair's_order": {"agree": 1, "disagree": 0}}, "PBE0-D3(BJ) against ωB97M-V": {"on_each_member's_sign": {"agree": 2, "disagree": 0}, "on_each_pair's_order": {"agree": 1, "disagree": 0}, "mean_difference": 0.1, "mean_absolute_difference_as_percent_of_the_mean_size": 0.5, "mean_absolute_difference_in_changes_between_members_as_percent_of_their_mean_size": 5.2}, "r²SCAN-D4 against ωB97M-V": {"on_each_member's_sign": {"agree": 2, "disagree": 0}, "on_each_pair's_order": {"agree": 1, "disagree": 0}, "mean_difference": -16.3, "mean_absolute_difference_as_percent_of_the_mean_size": 10.6, "mean_absolute_difference_in_changes_between_members_as_percent_of_their_mean_size": 3.3}, "LC-ωPBE-D3(BJ) against ωB97M-V": {"on_each_member's_sign": {"agree": 2, "disagree": 0}, "on_each_pair's_order": {"agree": 1, "disagree": 0}, "mean_difference": 3.15, "mean_absolute_difference_as_percent_of_the_mean_size": 2.0, "mean_absolute_difference_in_changes_between_members_as_percent_of_their_mean_size": 7.7}, "CCSD(T) against ωB97M-V": {"on_each_member's_sign": {"agree": 2, "disagree": 0}, "on_each_pair's_order": {"agree": 1, "disagree": 0}, "mean_difference": 8.95, "mean_absolute_difference_as_percent_of_the_mean_size": 5.8, "mean_absolute_difference_in_changes_between_members_as_percent_of_their_mean_size": 2.6}, "ωB97M-V in C-PCM against ωB97M-V": {"on_each_member's_sign": {"agree": 2, "disagree": 0}, "on_each_pair's_order": {"agree": 1, "disagree": 0}, "mean_difference": 7.35, "mean_absolute_difference_as_percent_of_the_mean_size": 4.8, "mean_absolute_difference_in_changes_between_members_as_percent_of_their_mean_size": 19.6}}}, {"quantity": "the path's highest free energy above the separate reactants at 25 °C, in kJ/mol", "methods_and_checks": ["Each cluster is a free molecule, whose name gives the bond that breaks after a dash, or as atoms 1 and 2 of its SMILES, and one step's rate isn't a film's etch rate. The functionals' values are def2-TZVPD single points by PySCF 2.15.1, in SMD water unless another continuum is named, on B3LYP-D4's structures, which a learned potential proposed, and with B3LYP-D4's vibrations. Any CCSD(T) is Psi4 1.11's DLPNO, with MP2's correction to the basis limit and ωB97M-V's solvation. The separate reactants are the cluster alone, and the etchant with its waters, each at 1 mol/L but for water, which is pure. Every method's barrier is along the path whose top is the lowest found by ωB97M-V, though it may start from a minimum beside that path, and every method's highest free energy is on that same path, which needn't be the lowest by the other methods. These calculations missed their check against measurements. ωB97M-V's barriers are 13 kJ/mol (17%) off on average for molecules in water, and order 49 of 53 clearly different pairs rightly, but its differences are about as far off as the measured ones are large. Against films' etch rates it's 27 kJ/mol (30%) off for Si, Ge and their compounds, and 44 (54%) too low for metals' oxides. It orders only 24 of 35 clear pairs of films rightly, and wrongly makes nitride faster than silica in dilute HF, and Ge slower than Si in H₂O₂."], "members": [{"member": "Si(OH)₃–CH₃", "ωB97M-V": 167.6, "PBE0-D3(BJ)": 167.0, "r²SCAN-D4": 150.8, "LC-ωPBE-D3(BJ)": 171.8, "CCSD(T)": 176.9, "ωB97M-V in C-PCM": 172.3}, {"member": "SiF₃–CH₃", "ωB97M-V": 140.5, "PBE0-D3(BJ)": 141.3, "r²SCAN-D4": 124.6, "LC-ωPBE-D3(BJ)": 142.6, "CCSD(T)": 149.1, "ωB97M-V in C-PCM": 150.5}], "agreement": {"margin": 4.0, "all methods": {"on_each_member's_sign": {"agree": 2, "disagree": 0}, "on_each_pair's_order": {"agree": 1, "disagree": 0}}, "PBE0-D3(BJ) against ωB97M-V": {"on_each_member's_sign": {"agree": 2, "disagree": 0}, "on_each_pair's_order": {"agree": 1, "disagree": 0}, "mean_difference": 0.1, "mean_absolute_difference_as_percent_of_the_mean_size": 0.5, "mean_absolute_difference_in_changes_between_members_as_percent_of_their_mean_size": 5.2}, "r²SCAN-D4 against ωB97M-V": {"on_each_member's_sign": {"agree": 2, "disagree": 0}, "on_each_pair's_order": {"agree": 1, "disagree": 0}, "mean_difference": -16.3, "mean_absolute_difference_as_percent_of_the_mean_size": 10.6, "mean_absolute_difference_in_changes_between_members_as_percent_of_their_mean_size": 3.3}, "LC-ωPBE-D3(BJ) against ωB97M-V": {"on_each_member's_sign": {"agree": 2, "disagree": 0}, "on_each_pair's_order": {"agree": 1, "disagree": 0}, "mean_difference": 3.15, "mean_absolute_difference_as_percent_of_the_mean_size": 2.0, "mean_absolute_difference_in_changes_between_members_as_percent_of_their_mean_size": 7.7}, "CCSD(T) against ωB97M-V": {"on_each_member's_sign": {"agree": 2, "disagree": 0}, "on_each_pair's_order": {"agree": 1, "disagree": 0}, "mean_difference": 8.95, "mean_absolute_difference_as_percent_of_the_mean_size": 5.8, "mean_absolute_difference_in_changes_between_members_as_percent_of_their_mean_size": 2.6}, "ωB97M-V in C-PCM against ωB97M-V": {"on_each_member's_sign": {"agree": 2, "disagree": 0}, "on_each_pair's_order": {"agree": 1, "disagree": 0}, "mean_difference": 7.35, "mean_absolute_difference_as_percent_of_the_mean_size": 4.8, "mean_absolute_difference_in_changes_between_members_as_percent_of_their_mean_size": 19.6}}}, {"quantity": "the free energy of the whole reaction with the neutral reagent, between separate molecules with no explicit water at 25 °C, in kJ/mol", "methods_and_checks": ["Each cluster is a free molecule, whose name gives the bond that breaks after a dash, or as atoms 1 and 2 of its SMILES, and one step's rate isn't a film's etch rate. The functionals' values are def2-TZVPD single points by PySCF 2.15.1, in SMD water unless another continuum is named, on B3LYP-D4's structures, which a learned potential proposed, and with B3LYP-D4's vibrations. Any CCSD(T) is Psi4 1.11's DLPNO, with MP2's correction to the basis limit and ωB97M-V's solvation. The separate reactants are the cluster alone, and the etchant with its waters, each at 1 mol/L but for water, which is pure.", "Against eight measured equilibria, ωB97M-V's net reactions are 28 kJ/mol (109%) too favourable for the four in which HF replaces a borate's OH, and 6 (47%) off on average for the rest.", "Against the NBS tables (Wagman et al., J. Phys. Chem. Ref. Data 11, Suppl. 2, 1982), ωB97M-V in SMD hydrates a lone HF 14 kJ/mol (43%) too weakly, and a water 4 kJ/mol (16%) too strongly, which by itself makes the side with HF too high."], "members": [{"member": "Si(OH)₃–CH₃", "ωB97M-V": -133.4, "PBE0-D3(BJ)": -126.5, "r²SCAN-D4": -139.9, "LC-ωPBE-D3(BJ)": -127.5, "CCSD(T)": -135.2, "ωB97M-V in C-PCM": -139.3}, {"member": "SiF₃–CH₃", "ωB97M-V": -93.1, "PBE0-D3(BJ)": -87.0, "r²SCAN-D4": -101.4, "LC-ωPBE-D3(BJ)": -85.7, "CCSD(T)": -99.3, "ωB97M-V in C-PCM": -100.1}], "agreement": {"margin": 4.0, "all methods": {"on_each_member's_sign": {"agree": 2, "disagree": 0}, "on_each_pair's_order": {"agree": 1, "disagree": 0}}, "PBE0-D3(BJ) against ωB97M-V": {"on_each_member's_sign": {"agree": 2, "disagree": 0}, "on_each_pair's_order": {"agree": 1, "disagree": 0}, "mean_difference": 6.5, "mean_absolute_difference_as_percent_of_the_mean_size": 5.7, "mean_absolute_difference_in_changes_between_members_as_percent_of_their_mean_size": 2.0}, "r²SCAN-D4 against ωB97M-V": {"on_each_member's_sign": {"agree": 2, "disagree": 0}, "on_each_pair's_order": {"agree": 1, "disagree": 0}, "mean_difference": -7.4, "mean_absolute_difference_as_percent_of_the_mean_size": 6.5, "mean_absolute_difference_in_changes_between_members_as_percent_of_their_mean_size": 4.5}, "LC-ωPBE-D3(BJ) against ωB97M-V": {"on_each_member's_sign": {"agree": 2, "disagree": 0}, "on_each_pair's_order": {"agree": 1, "disagree": 0}, "mean_difference": 6.65, "mean_absolute_difference_as_percent_of_the_mean_size": 5.9, "mean_absolute_difference_in_changes_between_members_as_percent_of_their_mean_size": 3.7}, "CCSD(T) against ωB97M-V": {"on_each_member's_sign": {"agree": 2, "disagree": 0}, "on_each_pair's_order": {"agree": 1, "disagree": 0}, "mean_difference": -4.0, "mean_absolute_difference_as_percent_of_the_mean_size": 3.5, "mean_absolute_difference_in_changes_between_members_as_percent_of_their_mean_size": 10.9}, "ωB97M-V in C-PCM against ωB97M-V": {"on_each_member's_sign": {"agree": 2, "disagree": 0}, "on_each_pair's_order": {"agree": 1, "disagree": 0}, "mean_difference": -6.45, "mean_absolute_difference_as_percent_of_the_mean_size": 5.7, "mean_absolute_difference_in_changes_between_members_as_percent_of_their_mean_size": 2.7}}}]}